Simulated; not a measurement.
{"defect": "a regular Hf atom, as a place where a carrier may trap itself", "place": "0.5 Å into the amorphous SiO₂ from interface 3, the second interface of SiO₂ with HfO₂", "stack": "HfO₂/SiO₂ on Si(110)", "series": ["regular sites of one stack as traps, in a stack of HfO₂/SiO₂ on Si(110)"], "model": "The clean cell has 290 atoms and is 10.9 × 11.5 Å in the plane. It repeats 15 Å of Si, 5 Å of amorphous SiO₂, 10 Å of amorphous HfO₂ and 5 Å of amorphous SiO₂, with no vacuum. The cell is a periodic stack of 15 Å of Si(110), at its own r²SCAN lattice in the plane, and 10 Å of amorphous HfO₂, of about 8.9 g/cm³, with 5 Å of amorphous SiO₂ between them on each side. The channel's two faces have 20 Si–O and 4 Si–H bonds. The film has just enough oxygen to close every shell. The learned potentials NEP89 and PET-MAD melted the film and cooled it over about 160 ps, with restraints that kept the faces' chosen bonds, the layers and a small dipole, and kept it from crystallising. It was chosen from several such quenches for a clean gap and a weak field in the channel, in r²SCAN. r²SCAN made and undid 24 defects in it, to let it settle, and relaxed its atoms and its period. A real interface has many local structures, and this is only one model.", "method": "Plane-wave PAW DFT in our DFT code, with waves that fade out about a cutoff of 510 eV and end at 561, the one k-point (¼, ¼, ¼) and 0.01 eV of Gaussian smearing. The meta-GGA r²SCAN and the screened hybrid HSE06 each relaxed all the atoms, at a fixed lattice. The learned potential PET-MAD, which knows no charge, relaxed 32 starts near this site and proposed 2 forms. Rough neutral single points, and then the relaxed states' orbitals, suggested which charges could be stable with the Fermi level between about -1.6 and 2.7 eV on HSE06's scale below. No charge past ±4 was tried, nor past ±2 in a cell that differs from the clean one only by an O atom or an added H. r²SCAN relaxed the likeliest forms, and some that were built by rule, with the charge 0 or −1. In each charge that it held, it also relaxed any new form among the lowest two that another learned potential found from those forms and 32 or more distortions. That search had two rounds, whose starts and forms are counted together, repeats included. The second had more and other distortions, and handed up to twice as many forms to r²SCAN. HSE06 relaxed the lowest of them and further starts, with the charge 0 or −1. Each charge's lowest state was then solved again, in every functional, with a free spin and a search for lower electronic states. A charge counts only if it stays at the defect. Its periodic images are removed by this study's own solution of Komsa and Pasquarello's model, with a Gaussian charge and a fitted dipole between layers of calculated permittivity, lined up at the far atoms. As a check, HSE06 relaxed each state again in a cell of twice the area, without that search. A layer's band edges are calculated apart, in the same functional on a k-mesh, and lined up by the potential at its inner atoms. They are the bulk material's, and lack a thin layer's confinement, though a monolayer's are those of the lone sheet. A crystal's have r²SCAN's shift from spin–orbit coupling, which nothing else has, and a glass's lie in the tails of its bands. No energy has vibrations or temperature.", "known_errors": "Against 10 measured levels of dangling bonds at Si and SiC under SiO₂, HSE06 was 0.58 eV off on average (28% of the gap). That failed our check, as it did no better between like cases than predicting no change. On Si its +1/0 levels were on average 0.31 eV too low (28%), and its 0/−1 levels 0.13 eV too high (12%). On SiC those of a C adatom over a second-layer C, which may not be the measured centre, were 2.01 eV too high (62%). Against 46 measured levels of main-group defects in bulk crystals, placed in the middle of such stacks' channels, HSE06 gave a value for 43, and was 0.13 eV off on average (7% of the gap). That missed our marks, but beat predicting no change between like cases. Against 24 measured levels of transition metals placed likewise, HSE06 was 0.18 eV off on average (13% of the gap). That passed our check. Against 9 measured levels in insulators, which are less surely assigned, HSE06 gave a value for 7, and was 0.54 eV off on average (8% of the insulator's calculated gap), mostly too low. That missed our marks, but beat predicting no change between like cases. Against 36 measured valence offsets at insulators, HSE06 was 0.73 eV off on average (36% of their size), mostly too low. That missed our marks, but beat predicting no change between like cases. HSE06's isotropic hyperfine couplings were a median of 22% from 9 measured ones. That missed our marks, but beat predicting no change between like cases. This stack's HSE06 barrier for holes from Si into amorphous SiO₂, as a mean over its interfaces, is 0.91 eV (20%) under the median of 4 laboratories' measurements. This stack's HSE06 barrier for holes from amorphous HfO₂ into amorphous SiO₂, as a mean over its interfaces, is 0.26 eV (25%) under the median of 2 laboratories' measurements. This stack's HSE06 barrier for electrons from the valence edge of Si into amorphous SiO₂, as a mean over its interfaces, is 0.33 eV (8%) under the median of 2 laboratories' measurements. A 4×4 k-mesh moved r²SCAN's formation energies of seven defects by up to 0.03 eV (about 1%) in a stack on Si that is 12 Å wide, and a Si vacancy's by 0.18 eV (about 5%) in one of 11 Å. The search for forms had one round unless the method says two, and it can miss a lower one, above all in a glass. After one round, a harder search put some charge over 0.1 eV lower in r²SCAN in 18 of 70 random defects, by 0.55 eV on average (19% of those formation energies) and up to 1.3. After two, a third round did so in 8 of 50 others, by 0.47 eV on average (23% of those formation energies) and up to 1.0. A state with fewer than two unpaired electrons had our DFT code's light search for lower electronic states, and its standard one lowered none of 180 such states. In 139 defects, VASP's r²SCAN levels on the same structures differed by 0.02 eV on average (0.8% of the first layer's HSE06 gap).", "notes": ["The clean stack has this site as it stands, so the formation energies are only those of charging or reshaping it.", "None of the other charges that were tried gave HSE06 a deep level in that range. This cell can't show a shallow level.", "The defect may have further levels in its own layer's wider gap, since a charge whose orbital lies in the bands of Si can't be kept on it here."], "conventions": "Edges, levels and orbitals count from each functional's own valence edge of Si, where that layer comes nearest to the defect. A formation energy has the Fermi level there. Atoms keep their numbers in the clean stack. The near atoms' places count from the defect's centre, with z across the layers. Each is at its periodic image nearest that, so a bond may cross the cell's edge. An IAO charge is an atom's charge in our DFT code's intrinsic atomic orbitals.", "the_site_in_the_clean_stack_in_HSE06": {"atoms": [{"atom": "Hf249", "bonds_angstrom": ["O 1.961", "O 1.963", "O 2.020", "O 2.098", "O 2.247"], "iao_charge": 1.67}]}, "band_edges_eV": {"HSE06": {"Si": {"valence": 0.0, "conduction": 1.13}, "amorphous HfO₂": {"valence": -2.59, "conduction": 2.97}, "amorphous SiO₂": {"valence": -3.27, "conduction": 4.2}}, "HISS": {"Si": {"valence": 0.0, "conduction": 1.41}, "amorphous HfO₂": {"valence": -2.96, "conduction": 3.4}, "amorphous SiO₂": {"valence": -3.75, "conduction": 4.79}}, "TASK": {"Si": {"valence": 0.0, "conduction": 1.0}, "amorphous HfO₂": {"valence": -2.34, "conduction": 2.98}, "amorphous SiO₂": {"valence": -3.02, "conduction": 5.47}}, "r²SCAN": {"Si": {"valence": 0.0, "conduction": 0.76}, "amorphous HfO₂": {"valence": -2.1, "conduction": 2.35}, "amorphous SiO₂": {"valence": -2.71, "conduction": 3.65}}, "G₀W₀ from HSE06, in the bulk crystal, on HSE06's scale, with no like correction to the defect's levels": {"known_error": "G₀W₀'s edges aren't shown to be better than the hybrids'. It has no vertex terms or vibrations, its gap of Si is 1.41 eV, or 26% over the 1.12 measured at room temperature, and a start from r²SCAN made seven crystals' gaps 6 to 15% narrower.", "Si": {"valence": -0.55, "conduction": 0.86}}}, "lowest held charges as the Fermi level rises through the gap of Si": {"HSE06": ["0"], "HISS": ["0"], "TASK": ["0"], "r²SCAN": ["0"]}, "charge_states": [{"charge": "0", "formation_energy_eV": {"HSE06": 0.0, "HISS": 0.0, "r²SCAN": 0.0}, "in_HSE06": {"net_spin_moment_mu_B": 0, "atoms": [{"atom": "Hf249", "bonds_angstrom": {"O143": 1.961, "O180": 1.963, "O182": 2.02, "O222": 2.098, "O269": 2.247}, "iao_charge": 1.67, "iao_charge_in_the_clean_stack": 1.67}], "largest_move_of_a_host_atom_angstrom": {"within 5 Å": 0.01, "beyond": 0.01}, "included_correction_for_periodic_images_eV": 0.0, "near_atoms_angstrom": {"Hf249": [0.0, 0.0, 0.0], "O143": [-0.8, -0.91, 1.54], "O180": [1.92, -0.23, 0.31], "O182": [0.18, -1.25, -1.57], "O222": [-1.47, 0.69, -1.32], "O269": [0.58, 2.16, -0.26], "O129": [0.33, 1.98, 2.24], "Si151": [3.22, 0.01, -0.62], "Hf259": [-0.86, -0.34, -3.18], "Si246": [1.09, 2.91, 1.13], "O150": [2.74, 0.46, -2.08], "Si192": [-1.81, -1.66, 2.55], "O124": [0.31, 1.42, -3.37], "Hf263": [0.3, 3.05, -2.16], "Hf238": [1.6, -2.48, -2.67], "O266": [-3.67, 1.19, 1.07], "O179": [2.69, 2.76, 1.3]}}, "change of HSE06's formation energy in a cell of twice the area, eV": 0.0}], "charges_tried_and_not_held": {"HSE06": {"−1": "an electron lay in the stack's own empty states, wholly or in part"}, "r²SCAN": {"−1": "an electron lay in the stack's own empty states, wholly or in part"}}, "run_times": ["r²SCAN relaxation in our DFT code (290 atoms): 198 s on 16 vCPUs (AMD EPYC).", "search of the defect's forms with the learned potential PET-MAD, 2 runs (290 atoms): 128 to 326 s each on 16 vCPUs (AMD EPYC).", "r²SCAN single point with a search for lower states in our DFT code (290 atoms): 184 s on 32 vCPUs (AMD EPYC).", "r²SCAN rough single points on the proposed forms in our DFT code (290 atoms): 76 s on 16 vCPUs (Intel Xeon 6975P-C).", "r²SCAN relaxation in our DFT code, 2 runs (290 atoms): 12 to 28 s each on one H100.", "relaxations with a learned potential, and not DFT, 2 runs (290 atoms): 8 to 10 s each on one shared H100.", "r²SCAN single point with a search for lower states in our DFT code (290 atoms): 20 s on one H100.", "HSE06 relaxation in our DFT code (290 atoms): 464 s on 32 vCPUs (AMD EPYC).", "HSE06 single point with a search for lower states in our DFT code (290 atoms): 86 s on one H200.", "HSE06 relaxation in our DFT code, 4 runs (290 to 580 atoms): 24 to 87 s each on one H100.", "HSE06 single point with a search for lower states in our DFT code (290 atoms): 72 s on one H100.", "HISS single point with a search for lower states in our DFT code (290 atoms): 92 s on one H100.", "HISS single point with a search for lower states in our DFT code (290 atoms): 100 s on one H200.", "TASK single point with a search for lower states in our DFT code (290 atoms): 20 s on one H100.", "TASK single point with a search for lower states in our DFT code (290 atoms): 185 s on 32 vCPUs (AMD EPYC)."]}